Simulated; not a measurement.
{"reaction": "[Ce(H₃SiO₄)(H₂O)₇]³⁺ ⇌ [Ce(H₃SiO₄)(OH)(H₂O)₆]²⁺ + H⁺", "what": "Loss of a proton from Ce(IV) with 1 × silicate, at a net charge of +3", "ligand": {"name": "silicate", "as_a_neutral_molecule": "H₄SiO₄", "SMILES_without_its_movable_protons,_and_with_its_donors_numbered": "[O-:1][Si]([O-:2])([O-:3])[O-:4]"}, "about": "An equilibrium in water at 25 °C and infinite dilution, of the sort that decides what wet etches, cleans and polishes dissolve and keep in solution. A complex here has one central atom, and is given in its lowest form found, with whatever number of bound waters that has. Ions and ligands are crossed to fill series, so many of these species would really precipitate, polymerise or react further, or form too slowly to be seen, and none of that is considered.", "series": ["Loss of a proton from M(IV) with 1 × silicate, at a net charge of +3", "Loss of a proton from Ce(IV) with 1 × L, at a net charge of +3", "Loss of a proton from Ce(IV) with n × silicate, at a net charge of +4 − n", "Loss of a proton from Ce(IV) with 1 × silicate, at a net charge of q"], "method": {"solvent": "There are two models of the water, both inside a continuum. The fuller one gives each solute 12 explicit outer waters, beyond any that are bound to its centre. The other has no outer waters. The continuum has no hydrogen bonds, and hydrates small or highly charged ions too weakly, so without outer waters a reaction that neutralises charge is often too favourable by many powers of ten.", "structures": "The learned potential OrbMol-v2, with a cheap continuum and corrections from DFT, searched the number of bound waters, the donors, the protons' places, the shape and the conformation. The lowest forms were then relaxed in B3LYP-D4 by PySCF, in C-PCM water with SMD's radii, with def2-SVP on H to F, def2-TZVP on heavier atoms (less the main groups' f functions), and diffuse functions on N, chalcogens and halogens. They were ranked by their free energy in ωB97M-V, the main method, less 8 kJ/mol for each bound water, which is our estimate of its gain from outer waters. The lowest was given outer waters, as were any close second and any likely form with one or two more bound waters, which may last only among outer ones. The lowest of those was then taken, by that method and the potential's vibrations, or by DFT's own where those were in doubt. It's used in every method. The model with no outer waters uses the form from which that cluster was begun, which needn't be its own lowest. Except under its clusters, a species is described below as it is with no outer waters.", "outer_waters": "The learned potential searched about 250 arrangements of the outer waters on that form, and B3LYP-D4 relaxed the whole of the likeliest cluster in which the solute keeps its protons and ligands. Its vibrations are from one-sided differences of DFT's forces, less the potential's estimate of their anharmonic error. A solute X has the chemical potential of X(H₂O)₁₂, less that of (H₂O)₁₂ at a twelfth of the liquid's concentration. One minimum so stands for the liquid's many arrangements. Bound waters may come off as it relaxes, which leaves more than 12 outer ones, and those further ones are subtracted at water's own chemical potential. The solute's conformation isn't searched again among the waters, so it may keep an inner hydrogen bond that they would really open. A free ligand, or an ion with only water's ligands, usually has the mean of two or three independent searches. Any CCSD(T) value with outer waters is ωB97M-V's, plus what CCSD(T) changes in the reaction without them, in which each proton is for this counted as H₃O⁺ less H₂O. There is none if a species has another form among the waters.", "free_energies": "All methods share the terms for nuclear motion: a rigid rotor with B3LYP-D4's unscaled harmonic vibrations, from differences of its forces, with Grimme's free-rotor entropy for modes under about 100 cm⁻¹. Small imaginary wavenumbers, which waters' nearly free turns often give, count as real. The terms include the spin's multiplicity and the symmetry number, which for a complex and its clusters is that of its donors on the nearest ideal polyhedron, halved if it's chiral and its ligand isn't. A linear complex has the whole molecule's, if that is larger. Other forms, conformers and orbital degeneracy aren't counted. Solutes are at 1 mol/L, and water is the pure liquid.", "stand_ins": "So it searched again, with a closed-shell element standing in for the centre, for the forms and outer waters of [Ce(H₃SiO₄)(H₂O)₇]³⁺, and for the forms and outer waters of [Ce(H₃SiO₄)(OH)(H₂O)₆]²⁺. DFT relaxed both results with the real element, and the second was taken if it was clearly lower or a new form.", "energies": "Final energies are single points by PySCF, in the def2-TZVPD basis with density fitting, in SMD's continuum of water at 25 °C, with SMD18's radii for Br and I and at least 2 Å for each metal. Elements past Kr have def2's scalar-relativistic core potentials, and there is no other relativity, no spin–orbit coupling and no counterpoise correction. The second continuum is C-PCM, with 1.2 times the van der Waals radii (1.32 Å for H, and at least 2.4 Å for metals) and no surface tensions. The values in a vacuum are on the same structures. There most ions with two or more negative charges don't bind their last electrons, which only the basis holds in. Ce has def2-TZVP, with no diffuse functions.", "water": "With outer waters, a water molecule's chemical potential is the step from (H₂O)₁₂ to (H₂O)₁₃, by the means of about 16 searches of each. Without them, it's that of one molecule in the continuum, at 55.34 mol/L.", "protons": "With outer waters, the proton's chemical potential is calculated, as the step from (H₂O)₁₂ to H⁺(H₂O)₁₂. Without them it isn't calculated: its hydration free energy is −1112.5 kJ/mol, which Tissandier and colleagues derived from measurements (as given by Kelly, Cramer and Truhlar, J. Phys. Chem. B 111, 408).", "properties": "Charges, spins and Wiberg's bond orders are of ωB97M-V's orbitals in SMD, in intrinsic atomic orbitals that are built on the free atoms' Hartree–Fock orbitals. The frontier levels are that calculation's too, where the lowest empty one is often a diffuse state, and the dipole is about the centre of mass.", "tests": "Of 464 species that were searched again with twice the starts, 13 came out over 14 kJ/mol lower with outer waters, which is 2.5 powers of ten in a constant, and 13 as much higher. The largest fall was 25 kJ/mol. Of 925 searches of outer waters on ions that had several, 1 ended over 25 kJ/mol above their middle one, or the lower of two. Such a stray is left out, but wouldn't be noticed in a complex with a ligand, which nearly always has only one. In 189 reactions with no outer waters, ωB97M-V/def2-QZVPPD was 2.9 kJ/mol from the main method on average (4.2% of their free energies' mean size). In 189 reactions with no outer waters, ωB97M-V by Psi4 was 0.9 kJ/mol from the main method on average (1.3% of their free energies' mean size).", "runs": "The runs below include those on rival forms, whose warnings needn't apply to the forms that are used."}, "results": [{"model": "with 12 outer waters", "equation": "[Ce(H₃SiO₄)(H₂O)₇]³⁺ ⇌ [Ce(H₃SiO₄)(OH)(H₂O)₆]²⁺ + H⁺", "known_error": "Against 183 pKa values of complexes and oxoacids that were measured, or follow from measured constants, ωB97M-V's values with 12 outer waters were 1.6 powers of ten off on average (26% of their mean size), with a mean error of −0.3. The other methods' average misses were: PBE0-D3(BJ) 2.2, r²SCAN-D4 2.6, CCSD(T) 2.1 (on 81). Between like-charged cases that differ only in the ion or the ligand, the 1548 changes were off by 55% of their measured mean size, and 90% of the 1221 of a power of ten or more had the right sign. Within one oxidation state, the 563 changes were off by 80% of their measured mean size, and 85% of the 362 of a power of ten or more had the right sign. The check of ωB97M-V, whose marks were 2 powers of ten, 50% and 85%, was missed. For the 15 with this case's charges, the mean error was −0.6, with a standard deviation of 1.4. For the 2 with this ligand, the mean error was +1.0. Too few have this ion to give an error for those.", "scatter": "Independent searches of one solute's outer waters scatter by about 6 kJ/mol, which here is a standard deviation of about 1.4 in the value.", "pKa": {"ωB97M-V": -0.2, "PBE0-D3(BJ)": -1.8, "r²SCAN-D4": -1.8}, "agreement": "The 3 methods agree in sign, and span 1.6. They share the structures and the model of the water, whose errors aren't in that spread."}, {"model": "with no outer waters", "equation": "[Ce(H₃SiO₄)(H₂O)₇]³⁺ ⇌ [Ce(H₃SiO₄)(OH)(H₂O)₆]²⁺ + H⁺", "known_error": "Against 184 pKa values of complexes and oxoacids that were measured, or follow from measured constants, ωB97M-V's values with no outer waters were 3.7 powers of ten off on average (61% of their mean size), with a mean error of −1.6. The other methods' average misses were: PBE0-D3(BJ) 3.7, r²SCAN-D4 3.6, LC-ωPBE-D3(BJ) 3.8, CCSD(T) 4.3 (on 98). Between like-charged cases that differ only in the ion or the ligand, the 1583 changes were off by 91% of their measured mean size, and 87% of the 1256 of a power of ten or more had the right sign. Within one oxidation state, the 564 changes were off by 118% of their measured mean size, and 85% of the 363 of a power of ten or more had the right sign. The check of ωB97M-V, whose marks were 2 powers of ten, 50% and 85%, was missed. For the 15 with this case's charges, the mean error was −6.8, with a standard deviation of 3.8. For the 2 with this ligand, the mean error was +2.7. Too few have this ion to give an error for those.", "pKa": {"ωB97M-V": -3.9, "PBE0-D3(BJ)": -1.6, "r²SCAN-D4": -2.9, "LC-ωPBE-D3(BJ)": -1.6}, "agreement": "The 4 methods agree in sign, and span 2.3, or 59% of ωB97M-V's value. They share the structures and the model of the water, whose errors aren't in that spread.", "in_another_continuum": {"ωB97M-V in C-PCM": -12.4}}], "free_energy's_parts_kJ_per_mol": {"ωB97M-V energy in a vacuum": 292.3, "ωB97M-V SMD solvation": 853.7, "the protons' cited hydration": -1112.5, "B3LYP-D4 nuclear motion, with spin and symmetry": -55.9, "total with no outer waters": -22.4, "ωB97M-V change to the model with outer waters": 21.0, "total with 12 outer waters": -1.3}, "species": [{"species": "[Ce(H₃SiO₄)(H₂O)₇]³⁺", "spin": "singlet", "coordination_number": 8, "shape": "square antiprismatic", "bonds_to_the_centre": [{"donor": "O of H₃SiO₄", "B3LYP-D4_lengths_Å": [2.079], "ωB97M-V_bond_orders": [1.24]}, {"donor": "H₂O", "B3LYP-D4_lengths_Å": [2.449, 2.462, 2.472, 2.475, 2.477, 2.479, 2.487], "ωB97M-V_bond_orders": [0.44, 0.42, 0.42, 0.41, 0.4, 0.4, 0.41]}], "ωB97M-V_charges_e": {"Ce": 1.53, "H₃SiO₄": -0.13, "H₂O, on average": 0.23}, "the_ligands'_movable_protons_are_on": {"O": 3}, "most_positive_proton": {"on": "O", "ωB97M-V_charge_e": 0.442, "B3LYP-D4_bond_length_Å": 0.972}, "ωB97M-V_levels_eV": {"highest filled": -11.948, "lowest empty": -2.755}, "ωB97M-V_dipole_D": 15.42, "ωB97M-V_SMD_solvation_energy_kJ_per_mol": -1829.8, "B3LYP-D4_zero_point_energy_kJ_per_mol": 570.4, "symmetry_number": 1, "searched": {"relaxations by the learned potential": 880, "constitutions ranked by DFT": 71, "forms that DFT began to relax": 21}, "other_forms": [{"form": "[Ce(H₃SiO₄)(H₂O)₈]³⁺", "spin": "singlet", "shape": "tricapped trigonal prismatic", "donors": {"O of H₃SiO₄": 1, "H₂O": 8}, "the_ligands'_movable_protons_are_on": {"O": 3}, "free_energy_above_it_with_no_outer_waters_kJ_per_mol": {"ωB97M-V": 6.5, "PBE0-D3(BJ)": 13.0, "r²SCAN-D4": 4.5, "LC-ωPBE-D3(BJ)": 14.2}}, {"form": "[Ce(H₃SiO₄)(H₂O)₆]³⁺", "spin": "singlet", "shape": "capped octahedral", "donors": {"O of H₃SiO₄": 1, "H₂O": 6}, "the_ligands'_movable_protons_are_on": {"O": 3}, "free_energy_above_it_with_no_outer_waters_kJ_per_mol": {"ωB97M-V": 13.8, "PBE0-D3(BJ)": 9.0, "r²SCAN-D4": 16.9, "LC-ωPBE-D3(BJ)": 7.9}}], "B3LYP-D4_harmonic_wavenumbers_cm⁻¹": "29 40 58 69 71 78 80 92 108 117 129 131 133 139 141 146 162 173 178 187 200 209 214 222 235 240 248 252 266 272 273 290 300 310 328 332 333 334 363 376 386 400 401 463 486 490 495 504 547 550 600 733 746 780 799 813 854 912 930 957 1553 1560 1561 1562 1562 1578 1598 3474 3484 3731 3732 3733 3734 3737 3783 3793 3800 3802 3806 3812 3814 3815 3816 3816", "B3LYP-D4_atoms_Å": "Ce 0.000 0.000 0.000; O -0.251 0.894 -1.860; Si -0.603 0.680 -3.436; O 0.619 -0.279 -3.967; O -0.752 2.053 -4.293; O -2.058 -0.072 -3.424; O 0.729 2.311 0.439; O -1.767 -1.411 -0.999; O 1.369 -1.334 -1.531; O -0.306 0.273 2.452; O 0.050 -2.237 1.058; O 2.312 -0.126 0.887; O -2.136 1.170 0.448; H -2.788 0.674 0.972; H -2.502 -0.346 -4.241; H 2.715 -1.010 0.870; H 1.237 2.483 1.249; H 0.400 -0.078 3.021; H -1.553 -2.352 -1.111; H 1.250 -1.174 -2.496; H 0.672 -2.334 1.799; H 0.674 -0.584 -4.886; H 0.034 2.574 -4.518; H -0.476 1.179 2.762; H -2.083 -1.094 -1.876; H 0.200 -3.004 0.479; H 2.439 0.210 1.790; H -2.601 1.444 -0.361; H 1.216 2.739 -0.285; H 1.441 -2.293 -1.399", "forms_compared_with_outer_waters": {"about": "Each is from its own search, and as DFT left it. Their free energies are by ωB97M-V and the learned potential's vibrations, and are unsure by about 10 kJ/mol. ", "forms": [{"form": "[Ce(H₃SiO₄)(H₂O)₇]³⁺", "spin": "singlet", "shape": "dodecahedral", "donors": {"O of H₃SiO₄": 1, "H₂O": 7}, "the_ligands'_movable_protons_are_on": {"O": 3}, "free_energy_kJ_per_mol": 0}, {"form": "[Ce(H₃SiO₄)(H₂O)₈]³⁺", "spin": "singlet", "shape": "tricapped trigonal prismatic", "donors": {"O of H₃SiO₄": 1, "H₂O": 8}, "the_ligands'_movable_protons_are_on": {"O": 3}, "free_energy_kJ_per_mol": 13}]}, "its_clusters_with_outer_waters": [{"hydrogen_bonds_given_to_the_outer_waters": 13, "hydrogen_bonds_taken_from_them": 3, "ωB97M-V_charge_on_them_e": 0.8, "B3LYP-D4_bonds_to_the_centre_Å": {"O of H₃SiO₄": [2.096], "H₂O": [2.375, 2.46, 2.47, 2.473, 2.482, 2.493, 2.532]}, "ωB97M-V_chemical_potential_less_that_with_no_outer_waters_kJ_per_mol": -29.5}], "the_first_cluster's_B3LYP-D4_atoms_Å": "Ce 0.000 0.000 0.000; O -0.462 0.458 -1.992; Si -1.422 0.175 -3.274; O -1.273 -1.406 -3.710; O -0.910 1.160 -4.466; O -2.983 0.491 -2.866; O 0.519 2.405 -0.035; O -1.774 -1.716 0.092; O 0.773 -1.844 -1.471; O -0.417 0.674 2.364; O 0.907 -1.773 1.565; O 2.354 0.296 -0.092; O -2.169 1.186 -0.015; H -2.725 1.157 0.801; H -3.490 -0.312 -2.609; H 2.896 -0.538 -0.178; H -0.112 3.021 0.432; H -0.152 0.117 3.139; H -1.465 -2.655 0.158; H 0.218 -1.997 -2.256; H 1.629 -1.459 2.170; H -1.983 -1.985 -3.361; H -1.361 1.139 -5.323; H -1.375 0.885 2.517; H -2.377 -1.613 0.875; H 1.264 -2.562 1.101; H 2.711 0.793 0.707; H -2.738 1.050 -0.795; H 1.403 2.669 0.265; H 1.030 -2.721 -1.098; O -3.231 -1.723 2.392; H -4.028 -2.275 2.391; H -2.525 -2.257 2.831; O 2.659 -0.861 3.408; H 1.932 -0.769 4.066; H 3.312 -1.459 3.803; O 0.274 -0.558 4.691; H -0.214 -1.374 4.889; H 0.110 0.031 5.445; O 0.971 2.975 3.107; H 0.994 3.058 4.073; H 0.460 2.152 2.926; O -0.914 4.142 1.421; H -1.794 3.822 1.675; H -0.335 3.928 2.187; O -1.008 -3.134 3.089; H -0.281 -2.600 2.692; H -0.659 -3.504 3.913; O -1.137 -4.325 0.628; H -1.192 -4.154 1.597; H -1.780 -5.023 0.430; O -3.480 -2.099 -2.121; H -3.019 -2.068 -1.255; H -4.222 -2.713 -2.019; O 3.809 -1.945 -0.342; H 4.495 -2.024 0.339; H 3.211 -2.694 -0.181; O 1.444 -3.998 0.003; H 0.540 -4.350 0.198; H 2.031 -4.760 -0.112; O -3.094 0.956 2.484; H -3.314 -0.001 2.601; H -3.677 1.468 3.063; O 3.207 1.515 2.107; H 3.112 0.717 2.675; H 2.514 2.128 2.438"}, {"species": "[Ce(H₃SiO₄)(OH)(H₂O)₆]²⁺", "spin": "singlet", "coordination_number": 8, "shape": "square antiprismatic", "bonds_to_the_centre": [{"donor": "O of H₃SiO₄", "B3LYP-D4_lengths_Å": [2.151], "ωB97M-V_bond_orders": [1.0]}, {"donor": "OH", "B3LYP-D4_lengths_Å": [2.082], "ωB97M-V_bond_orders": [1.27]}, {"donor": "H₂O", "B3LYP-D4_lengths_Å": [2.522, 2.526, 2.527, 2.551, 2.571, 2.584], "ωB97M-V_bond_orders": [0.35, 0.35, 0.36, 0.34, 0.32, 0.32]}], "ωB97M-V_charges_e": {"Ce": 1.41, "H₃SiO₄": -0.29, "OH": -0.22, "H₂O, on average": 0.18}, "the_ligands'_movable_protons_are_on": {"O": 3}, "most_positive_proton": {"on": "O", "ωB97M-V_charge_e": 0.434, "B3LYP-D4_bond_length_Å": 0.971}, "ωB97M-V_levels_eV": {"highest filled": -11.377, "lowest empty": -1.761}, "ωB97M-V_dipole_D": 19.62, "ωB97M-V_SMD_solvation_energy_kJ_per_mol": -976.1, "B3LYP-D4_zero_point_energy_kJ_per_mol": 535.3, "symmetry_number": 0.5, "searched": {"relaxations by the learned potential": 440, "constitutions ranked by DFT": 52, "forms that DFT began to relax": 18}, "other_forms": [{"form": "[Ce(H₃SiO₄)(OH)(H₂O)₅]²⁺", "spin": "singlet", "shape": "capped trigonal prismatic", "donors": {"O of H₃SiO₄": 1, "OH": 1, "H₂O": 5}, "the_ligands'_movable_protons_are_on": {"O": 3}, "free_energy_above_it_with_no_outer_waters_kJ_per_mol": {"ωB97M-V": 4.1, "PBE0-D3(BJ)": -1.1, "r²SCAN-D4": 7.2, "LC-ωPBE-D3(BJ)": -4.3}}, {"form": "[Ce(H₃SiO₄)(OH)(H₂O)₄]²⁺", "spin": "singlet", "shape": "octahedral", "donors": {"O of H₃SiO₄": 1, "OH": 1, "H₂O": 4}, "the_ligands'_movable_protons_are_on": {"O": 3}, "free_energy_above_it_with_no_outer_waters_kJ_per_mol": {"ωB97M-V": 11.1, "PBE0-D3(BJ)": 0.4, "r²SCAN-D4": 17.2, "LC-ωPBE-D3(BJ)": -4.3}}], "B3LYP-D4_harmonic_wavenumbers_cm⁻¹": "32 42 50 58 74 84 93 110 113 113 117 128 131 138 143 148 160 163 165 173 187 199 202 211 216 219 232 236 246 254 267 301 309 334 338 339 342 345 383 391 400 410 447 457 460 470 472 482 511 623 690 700 765 789 806 856 896 916 976 1551 1564 1566 1568 1579 1580 3521 3556 3743 3748 3748 3750 3762 3798 3803 3804 3808 3812 3825 3829 3830 3831", "B3LYP-D4_atoms_Å": "Ce 0.000 0.000 0.000; O -4.224 -0.015 -2.273; Si -3.418 0.493 -0.947; O -1.886 0.012 -1.034; O -3.494 2.137 -0.799; O -3.985 -0.156 0.457; O 0.684 -1.741 -0.914; O -0.399 1.092 2.293; O -1.634 -1.353 1.372; O 2.059 1.370 0.493; O -0.676 2.467 -0.366; O 1.356 -1.205 1.794; O 0.878 0.870 -2.203; H -1.452 -1.418 2.323; H 2.157 -1.652 1.475; H -0.075 2.004 2.371; H 2.271 1.478 1.434; H -0.399 3.096 0.318; H 1.581 -2.108 -0.836; H -3.761 2.668 -1.565; H 1.752 0.550 -2.481; H -4.842 0.104 0.826; H -5.168 0.184 -2.372; H -1.342 1.134 2.522; H 1.643 -0.648 2.535; H -1.644 2.586 -0.469; H 2.079 2.264 0.112; H 0.921 1.839 -2.247; H -2.556 -1.024 1.284", "its_clusters_with_outer_waters": [{"hydrogen_bonds_given_to_the_outer_waters": 13, "hydrogen_bonds_taken_from_them": 3, "ωB97M-V_charge_on_them_e": 0.61, "B3LYP-D4_bonds_to_the_centre_Å": {"O of H₃SiO₄": [2.154], "OH": [2.085], "H₂O": [2.524, 2.526, 2.539, 2.564, 2.572, 2.579]}, "ωB97M-V_chemical_potential_less_that_with_no_outer_waters_kJ_per_mol": -15.5}], "the_first_cluster's_B3LYP-D4_atoms_Å": "Ce 0.000 0.000 0.000; O -3.354 -0.539 -3.322; Si -3.141 0.111 -1.833; O -1.680 -0.330 -1.307; O -3.191 1.762 -1.917; O -4.346 -0.417 -0.852; O 0.900 -1.830 -0.433; O -1.033 1.426 1.875; O -1.654 -1.415 1.306; O 1.992 1.525 0.276; O -0.690 2.263 -0.887; O 1.254 -0.633 2.163; O 1.094 0.422 -2.280; H -1.377 -1.680 2.215; H 2.076 -1.128 1.925; H -0.825 2.384 1.795; H 2.037 2.117 1.071; H -0.633 2.995 -0.242; H 1.757 -2.089 -0.027; H -3.816 2.230 -1.298; H 1.842 -0.176 -2.431; H -4.266 -0.089 0.075; H -4.152 -0.308 -3.820; H -0.997 1.200 2.826; H 1.502 0.065 2.816; H -1.605 2.257 -1.253; H 2.099 2.122 -0.508; H 1.461 1.332 -2.354; H -2.503 -0.951 1.409; O 2.171 2.970 -2.006; H 1.728 3.824 -1.761; H 3.064 3.202 -2.304; O -4.786 2.850 -0.036; H -4.498 3.726 0.260; H -4.492 2.224 0.669; O 0.971 5.225 -1.077; H 0.506 4.900 -0.275; H 0.272 5.588 -1.642; O -0.241 4.040 1.232; H 0.600 3.898 1.738; H -0.741 4.724 1.703; O -3.743 0.839 1.528; H -3.969 0.659 2.474; H -2.805 1.135 1.564; O -1.159 0.546 4.638; H -1.197 0.705 5.594; H -0.969 -0.418 4.523; O -0.531 -1.925 3.742; H -0.340 -2.788 4.139; H 0.284 -1.637 3.264; O 3.277 -2.040 1.051; H 3.869 -2.705 1.432; H 3.848 -1.326 0.666; O 4.391 0.149 -0.063; H 3.577 0.683 0.094; H 5.090 0.599 0.434; O 2.024 3.212 2.405; H 1.890 2.586 3.161; H 2.816 3.732 2.606; O 1.540 1.231 4.154; H 0.612 1.086 4.447; H 2.100 1.030 4.918; O -3.967 0.319 4.191; H -4.421 0.988 4.727; H -3.011 0.445 4.382"}], "run_times": ["a search by a learned potential (OrbMol-v2, with a cheap continuum), with single points by B3LYP-D4 in C-PCM water in PySCF (36 atoms): 1,112 s on 16 vCPUs (AMD EPYC).", "relaxation of the likeliest forms by B3LYP-D4 in C-PCM water, in PySCF, 7 runs (23 to 36 atoms): 273 to 2,993 s each on 16 vCPUs (AMD EPYC, Intel Xeon).", "a search by a learned potential (OrbMol-v2, with a cheap continuum), with single points and forces by B3LYP-D4 in C-PCM water in PySCF, 3 runs (32 to 36 atoms): 931 to 1,542 s each on 16 vCPUs (AMD EPYC, Intel Xeon).", "a search by a learned potential (OrbMol-v2, with a cheap continuum and a closed-shell stand-in for the centre), with single points and forces by B3LYP-D4 in C-PCM water in PySCF, 2 runs (32 to 33 atoms): 1,455 to 1,734 s each on 16 vCPUs (AMD EPYC).", "a search by a learned potential (OrbMol-v2, with a cheap continuum), with single points by B3LYP-D4 in C-PCM water in PySCF (3 atoms): 18 s on 8 vCPUs (AMD EPYC).", "relaxation of the likeliest forms by B3LYP-D4 in C-PCM water, in PySCF (3 atoms): 17 s on 4 vCPUs (AMD EPYC).", "vibrations by B3LYP-D4 in C-PCM water, in PySCF (3 atoms): 5 s on 4 vCPUs (AMD EPYC).", "def2-TZVPD single points in PySCF, in four functionals in SMD water, and in ωB97M-V also in C-PCM and a vacuum (3 atoms): 11 s on 4 vCPUs (AMD EPYC).", "def2-TZVPD single points in PySCF, in four functionals in SMD water, and in ωB97M-V also in C-PCM and a vacuum, 13 runs (23 to 33 atoms): 853 to 2,031 s each on 8 vCPUs (AMD EPYC, Intel Xeon).", "def2-TZVPD single points in PySCF, in four functionals in SMD water, and in ωB97M-V also in C-PCM and a vacuum (36 atoms): 1,078 s on 16 vCPUs (AMD EPYC).", "vibrations by B3LYP-D4 in C-PCM water, in PySCF, 3 runs (29 to 33 atoms): 1,241 to 1,944 s each on 32 vCPUs (AMD EPYC).", "vibrations by B3LYP-D4 in C-PCM water, in PySCF, 4 runs (23 to 27 atoms): 1,036 to 2,132 s each on 16 vCPUs (AMD EPYC, Intel Xeon).", "a search of outer waters by a learned potential (OrbMol-v2, with a cheap continuum), 4 runs (65 to 69 atoms): 1,426 to 1,848 s each on 32 vCPUs (AMD EPYC).", "relaxation with outer waters by B3LYP-D4 in C-PCM water, in PySCF, 8 runs (65 to 69 atoms): 1,968 to 5,681 s each on 32 vCPUs (AMD EPYC, Intel Xeon).", "a search of outer waters by a learned potential (OrbMol-v2, with a cheap continuum), with a closed-shell stand-in for the centre, 4 runs (65 to 69 atoms): 2,534 to 2,888 s each on 32 vCPUs (AMD EPYC).", "def2-TZVPD single points in PySCF, in three functionals in SMD water, 2 runs (68 to 69 atoms): 1,590 to 1,671 s each on 60 vCPUs (Intel Xeon).", "def2-TZVPD single points in PySCF, in three functionals in SMD water, 2 runs (65 to 66 atoms): 2,559 to 2,662 s each on 32 vCPUs (Intel Xeon).", "vibrations with outer waters by B3LYP-D4 in C-PCM water, in PySCF, 10 runs (65 to 66 atoms): 2,968 to 7,848 s each on 32 vCPUs (AMD EPYC, Intel Xeon).", "a search for forms with more bound waters by a learned potential (OrbMol-v2, with a cheap continuum), with single points by B3LYP-D4 in C-PCM water in PySCF (32 atoms): 168 s on 16 vCPUs (Intel Xeon)."]}